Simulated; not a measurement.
{"material": "amorphous Si₉₅Al₅ oxynitride with 24% N", "family": "silicate glasses and oxynitrides", "design": {"base": "Si", "second": "Al", "second_percent": 5, "third": null, "third_percent": 0, "fourth": null, "fourth_percent": 0, "nitrogen": 24}, "nominal_atomic_percent": {"Al": 1.81, "N": 15.32, "O": 48.5, "Si": 34.38}, "method": "One cell of this glass, which learned potentials quenched from the melt and DFT then relaxed. One cell's values scatter about the glass's. Springs kept the hot anions from pairing. So fast a quench leaves more disorder than a real glass has, and the composition may really crystallise or unmix. VASP then calculated the cells in r²SCAN+rVV10 at one k-point, without spin. A cell counts as relaxed if no force is over 0.15 eV/Å. A learned potential proposes how the ions follow a strain or a field, and directions in which it slides are pinned. That can leave one cell's modulus a fifth too high. The moduli are Voigt's averages, an upper bound. Neighbours are counted within 1.32 times the cation's usual distance to its three nearest anions, and their means are over the cations. The mean bond length averages each kind of bond's median. The formation energy is from the elements' crystals and molecules, whose runs had their own cutoff and k-meshes, with no correction. The electrons' responses are plain r²SCAN's. The spectrum is of independent electrons on a finer mesh, with the empty bands raised by HSE06's shift. Tauc's line is fitted where α is 30,000 to 200,000 per cm, and no gap is given where it ends well below the cells' lowest transitions. The index is at 633 nm, from ε∞ in a finite field, with that spectrum's dispersion.", "check_against_measurements": {"summary": "Against measurements on dense films and bulk glasses of oxides and oxynitrides, this method's mean error, and its root-mean-square error in a change, were: density 1% low and 5% (45 cases); Young's modulus 18% low and 21% (29 cases); index 1% high and 3% (34 cases); dielectric constant κ 3% low and 37% (76 cases); Tauc gap 13% low and 23% (31 cases, and 1 with no value). Over amorphous materials of all sorts, they were 1% high and 2% for 50 bond lengths, and 1% high and 13% for 53 coordination numbers. No formation energy or thermal conductivity was compared.", "properties": {"density": {"bar": "met", "least_change_taken_as_resolved": "12%"}, "Young's modulus": {"bar": "missed, with an error in a change of 21% (23% among films), against a bar of 11% and 64% for predicting no change", "least_change_taken_as_resolved": "26%"}, "refractive index": {"bar": "missed, with an error in a change of 4.1% among films, against a bar of 3.5% and 19% for predicting no change", "least_change_taken_as_resolved": "7%"}, "dielectric constant κ": {"bar": "missed, with an error in a change of 37% (45% among films), against a bar of 15% and 90% for predicting no change", "least_change_taken_as_resolved": "57%"}, "Tauc gap": {"bar": "missed, with an error in a change of 23%, against a bar of 9% and 39% for predicting no change", "least_change_taken_as_resolved": "26%"}, "mean bond length": {"bar": "missed, with an error in a change of 2.7% among films, against a bar of 2% and 22% for predicting no change", "least_change_taken_as_resolved": "4%"}, "mean coordination number": {"bar": "missed, with an error in a change of 13% (15% among films), against a bar of 10% and 69% for predicting no change", "least_change_taken_as_resolved": "17%"}}}, "atoms_in_the_cell": {"Al": 2, "N": 16, "O": 49, "Si": 35}, "density_g_per_cm3": 2.516, "youngs_modulus_gpa": 97.099, "mean_coordination": 3.973, "mean_bond_length_angstrom": 1.67, "formation_energy_ev_per_atom": -2.357, "static_dielectric_constant": 4.882, "refractive_index": 1.618, "tauc_gap_ev": 5.702, "bulk_modulus_gpa": 70.663, "shear_modulus_gpa": 38.198, "electronic_dielectric_constant": 2.577, "hse06_gap_between_levels_at_gamma_ev": 4.435, "failures": [], "structure_from_the_learned_potential": {"cubic_cell_side_angstrom": 11.068, "positions_angstrom": {"Al": [[9.815, 4.643, 6.251], [6.095, 9.392, 7.005]], "N": [[0.289, 5.148, 1.207], [7.945, 1.128, 2.171], [7.047, 3.449, 3.361], [10.819, 5.645, 9.643], [10.412, 3.863, 7.992], [6.268, 9.147, 8.785], [1.823, 8.183, 7.581], [6.282, 7.706, 6.186], [4.207, 4.012, 10.897], [1.218, 10.966, 10.527], [8.625, 3.911, 1.131], [1.649, 7.175, 10.613], [8.66, 8.511, 2.323], [7.918, 1.519, 5.002], [1.798, 10.916, 7.775], [4.147, 9.568, 6.871]], "O": [[1.929, 7.823, 2.263], [6.67, 2.992, 10.495], [2.435, 8.244, 4.88], [0.432, 9.802, 5.687], [8.423, 7.365, 4.678], [4.174, 1.891, 9.823], [10.243, 7.537, 0.456], [3.796, 7.674, 9.317], [4.441, 4.413, 2.646], [3.719, 10.499, 9.639], [5.625, 2.831, 5.666], [5.823, 6.479, 8.636], [7.248, 10.19, 4.028], [3.823, 6.49, 1.007], [6.163, 8.003, 3.404], [1.471, 3.328, 3.515], [3.106, 3.992, 5.525], [10.981, 7.646, 3.845], [9.181, 2.603, 10.071], [1.802, 3.395, 9.45], [0.316, 1.419, 1.92], [8.548, 9.322, 10.755], [1.985, 5.87, 4.033], [6.118, 8.176, 10.948], [10.664, 10.038, 1.286], [6.185, 5.314, 1.379], [6.819, 0.044, 10.664], [9.314, 6.044, 7.264], [0.327, 4.538, 5.51], [9.69, 0.223, 6.437], [0.347, 1.333, 4.643], [3.372, 9.011, 0.473], [9.908, 3.163, 3.04], [10.835, 1.324, 8.719], [5.529, 5.023, 6.569], [10.804, 9.75, 8.443], [2.013, 5.634, 8.363], [9.31, 5.813, 2.902], [6.313, 10.074, 1.747], [6.281, 5.717, 4.213], [5.411, 1.561, 1.137], [8.28, 4.018, 5.725], [2.39, 11.028, 1.478], [3.97, 3.498, 7.904], [3.858, 6.836, 6.7], [9.682, 10.819, 3.852], [8.38, 1.943, 7.703], [8.192, 4.969, 9.592], [7.05, 10.807, 6.801]], "Si": [[9.484, 5.33, 8.677], [0.209, 6.347, 0.058], [8.174, 0.805, 6.551], [2.796, 10.423, 11.034], [8.112, 3.692, 10.604], [6.794, 7.186, 4.682], [2.691, 7.609, 0.851], [10.616, 11.065, 5.146], [5.441, 7.817, 9.486], [9.679, 2.389, 8.564], [3.314, 10.326, 8.099], [6.985, 9.499, 10.28], [1.54, 7.39, 3.774], [9.537, 8.9, 0.896], [7.107, 9.129, 2.796], [9.428, 7.358, 3.409], [0.82, 9.511, 7.244], [5.181, 2.558, 10.935], [7.166, 3.061, 5.045], [9.966, 4.719, 1.905], [3.444, 3.328, 9.429], [6.045, 4.761, 2.941], [6.65, 0.481, 1.158], [0.3, 2.264, 3.3], [0.764, 0.088, 1.119], [8.176, 0.4, 3.759], [0.577, 0.007, 8.996], [0.831, 4.575, 8.847], [2.279, 7.149, 8.981], [4.493, 3.81, 6.382], [3.113, 8.212, 6.363], [1.736, 4.429, 4.712], [4.544, 5.081, 1.118], [8.264, 2.82, 2.374], [5.436, 6.527, 7.052]]}}, "structure_relaxed_by_dft": {"cubic_cell_side_angstrom": 11.051, "positions_angstrom": {"Al": [[9.81, 4.655, 6.23], [6.075, 9.38, 6.994]], "N": [[0.314, 5.14, 1.208], [7.938, 1.128, 2.159], [7.037, 3.448, 3.344], [10.804, 5.627, 9.633], [10.397, 3.862, 7.969], [6.259, 9.132, 8.775], [1.796, 8.125, 7.536], [6.282, 7.689, 6.196], [4.196, 4.003, 10.88], [1.224, 10.974, 10.519], [8.623, 3.908, 1.119], [1.647, 7.175, 10.588], [8.638, 8.49, 2.314], [7.918, 1.521, 4.981], [1.806, 10.869, 7.786], [4.132, 9.54, 6.871]], "O": [[1.908, 7.818, 2.245], [6.662, 2.975, 10.493], [2.446, 8.228, 4.856], [0.443, 9.792, 5.683], [8.404, 7.346, 4.669], [4.167, 1.884, 9.797], [10.222, 7.518, 0.458], [3.783, 7.686, 9.292], [4.423, 4.402, 2.642], [3.732, 10.502, 9.644], [5.626, 2.826, 5.654], [5.8, 6.465, 8.651], [7.238, 10.171, 4.023], [3.814, 6.483, 1.004], [6.139, 7.99, 3.408], [1.481, 3.318, 3.513], [3.118, 3.999, 5.511], [10.962, 7.636, 3.847], [9.167, 2.596, 10.042], [1.788, 3.367, 9.427], [0.305, 1.409, 1.943], [8.536, 9.326, 10.736], [1.989, 5.863, 4.003], [6.104, 8.168, 10.948], [10.651, 10.016, 1.285], [6.175, 5.309, 1.376], [6.792, 0.056, 10.642], [9.301, 6.05, 7.247], [0.339, 4.545, 5.498], [9.639, 0.175, 6.427], [0.32, 1.348, 4.669], [3.381, 9.003, 0.475], [9.901, 3.17, 3.034], [10.819, 1.316, 8.669], [5.549, 5.002, 6.59], [10.791, 9.72, 8.445], [2.022, 5.61, 8.366], [9.308, 5.799, 2.899], [6.301, 10.062, 1.743], [6.252, 5.703, 4.218], [5.386, 1.558, 1.146], [8.283, 4.02, 5.7], [2.39, 11.013, 1.494], [3.958, 3.49, 7.888], [3.86, 6.811, 6.681], [9.674, 10.791, 3.84], [8.362, 1.951, 7.677], [8.17, 4.959, 9.56], [6.992, 10.82, 6.789]], "Si": [[9.47, 5.332, 8.661], [0.214, 6.339, 0.059], [8.144, 0.806, 6.535], [2.796, 10.414, 11.029], [8.101, 3.686, 10.582], [6.774, 7.171, 4.686], [2.686, 7.605, 0.842], [10.591, 11.038, 5.148], [5.425, 7.814, 9.485], [9.667, 2.388, 8.534], [3.339, 10.331, 8.098], [6.97, 9.491, 10.266], [1.539, 7.385, 3.758], [9.521, 8.884, 0.893], [7.087, 9.11, 2.791], [9.412, 7.345, 3.402], [0.821, 9.478, 7.239], [5.167, 2.548, 10.918], [7.164, 3.063, 5.028], [9.964, 4.711, 1.892], [3.434, 3.326, 9.415], [6.029, 4.752, 2.938], [6.634, 0.487, 1.158], [0.297, 2.266, 3.315], [0.762, 0.091, 1.127], [8.169, 0.396, 3.744], [0.578, 0.006, 8.987], [0.827, 4.559, 8.829], [2.268, 7.142, 8.957], [4.498, 3.805, 6.375], [3.108, 8.189, 6.348], [1.75, 4.429, 4.697], [4.53, 5.073, 1.115], [8.26, 2.822, 2.364], [5.436, 6.51, 7.059]]}}, "run_times": ["melt and quench on the learned potential PET-MAD-S 1.6 (with VASP's single points, to correct its pressure), 6 runs (100 to 105 atoms): 6,913 to 9,561 s each on 4 vCPUs (AMD EPYC).", "r²SCAN+rVV10 relaxation in VASP, 6 runs (100 to 105 atoms): 264 to 548 s each on 16 vCPUs (AMD EPYC).", "r²SCAN response to a field in VASP, 4 runs (100 to 105 atoms): 899 to 1,549 s each on 16 vCPUs (AMD EPYC).", "r²SCAN+rVV10 force constants in VASP, 4 runs (100 to 105 atoms): 380 to 867 s each on 16 vCPUs (AMD EPYC, Intel Xeon).", "r²SCAN+rVV10 elastic constants in VASP, 6 runs (100 to 105 atoms): 645 to 1,072 s each on 16 vCPUs (AMD EPYC).", "HSE06 levels in VASP, 4 runs (100 to 105 atoms): 84 to 192 s each on 16 vCPUs (AMD EPYC).", "r²SCAN optical spectrum in VASP, 4 runs (100 to 105 atoms): 415 to 784 s each on 16 vCPUs (AMD EPYC).", "r²SCAN response to a field in VASP (again, by damped steps, as the Born charges had missed their sum rule), 2 runs (100 to 102 atoms): 1,937 to 1,994 s each on 16 vCPUs (AMD EPYC)."]}